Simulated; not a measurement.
{"formula": "C8H15ClFNO4", "space_group": "P-1", "property": "spin–orbit splittings at the band edges", "method": {"name": "r²SCAN with spin–orbit coupling", "program": "dft", "known_error": "In our tests on 11 semiconductors with no atom heavier than tellurium, r²SCAN's split-off energies were typically 5% under the measured ones (in Carrier and Wei, arXiv:cond-mat/0403409), while its gaps are usually too narrow, and its spin splittings have had only one test against measurement (Sakano et al., arXiv:1205.3005)."}, "notes": ["The bands, and so the gap, were made self-consistent with spin–orbit coupling, with no atom moved.", "The crystal has an inversion, which with time reversal keeps every level twofold, so no band's spins are split.", "Coordinates of k are in the reciprocal axes of the conventional cell.", "The remaining notes are on the crystal's structure and ground state.", "In a crystal of molecules, the gap in r²SCAN+rVV10 was typically 35 to 45% narrower than by G₀W₀ in our tests."], "values": {"r²SCAN_gap_without_the_coupling_eV": 5.18, "r²SCAN_gap_with_the_coupling_eV": 5.17, "valence_top_at": "zone-boundary point k = (0, 0, 0.5)", "conduction_bottom_at": "near k = (0.48, 0, −0.58)", "valence_spin_splitting_meV": 0, "valence_spin_splitting_coefficient_α_eV_Å": 0, "conduction_spin_splitting_meV": 0, "conduction_spin_splitting_coefficient_α_eV_Å": 0}, "structure": {"cell": {"a": 5.824, "b": 6.443, "c": 14.843, "alpha": 98.56, "beta": 96.29, "gamma": 93.56}, "sites": [["C", "2i", 0.0083, 0.162, 0.2022], ["C", "2i", 0.0151, 0.648, 0.8483], ["C", "2i", 0.0733, 0.724, 0.952], ["C", "2i", 0.1461, 0.4726, 0.7017], ["C", "2i", 0.194, 0.5132, 0.806], ["C", "2i", 0.2346, 0.0143, 0.3118], ["C", "2i", 0.3214, 0.3367, 0.6595], ["C", "2i", 0.3786, 0.8576, 0.0676], ["H", "2i", 0.0287, 0.602, 0.321], ["H", "2i", 0.0957, 0.0204, 0.3556], ["H", "2i", 0.1205, 0.2402, 0.5323], ["H", "2i", 0.1563, 0.6222, 0.6751], ["H", "2i", 0.1886, 0.3665, 0.8347], ["H", "2i", 0.226, 0.8593, 0.27], ["H", "2i", 0.2784, 0.4669, 0.5393], ["H", "2i", 0.3084, 0.1785, 0.6772], ["H", "2i", 0.2947, 0.7688, 0.1133], ["H", "2i", 0.3397, 1.022, 0.0786], ["H", "2i", 0.3649, 0.5958, 0.8275], ["H", "2i", 0.4105, 0.2407, 0.5276], ["H", "2i", 0.4024, 0.0532, 0.3526], ["H", "2i", 0.4356, 0.1534, 0.925], ["H", "2i", 0.4977, 0.4081, 0.6812], ["O", "2i", 0.0724, 0.2579, -0.004], ["O", "2i", 0.1482, 0.9714, 0.8002], ["O", "2i", 0.2123, 0.1733, 0.2531], ["O", "2i", 0.2985, 0.7678, 0.9734], ["N", "2i", 0.2807, 0.3176, 0.5577], ["Cl", "2i", 0.2489, 0.7937, 0.5175], ["F", "2i", 0.1974, 0.4695, 0.1643]], "relaxed_in": "r²SCAN+rVV10", "starting_structure": "a measured one from the Crystallography Open Database"}, "ground_state": {"method": "r²SCAN+rVV10", "program": "dft", "energy_above_hull_meV_per_atom": 192, "magnetic_order": "none"}, "notes_on_the_results": {"notes": ["Without the coupling, neither edge is a threefold level that lies clear of the other bands, so no split-off energy is given.", "The remaining notes are on the crystal's structure and ground state.", "Its volume ends 5% smaller than in the measured structure from which it began. The calculation leaves out thermal and zero-point expansion."]}, "run_times": {"this_property": ["r²SCAN single point, 2 runs (60 atoms): 6 s (24 k-points) and 16 s (80 k-points) on 16 vCPUs (AMD EPYC).", "r²SCAN single point with band energies, 2 runs (60 atoms, 24 k-points): 12 s (bands at 14 k-points) and 51 s (bands at 83 k-points) on 16 vCPUs (Intel Xeon).", "r²SCAN+SOC single point with band energies (60 atoms, 24 k-points, with a search for the band edges over many further k-points): 26 s on 16 vCPUs (AMD EPYC).", "Together these used 30 vCPU-minutes."]}}